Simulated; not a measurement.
{"formula": "NaFeO2", "space_group": "Pna2_1", "property": "lattice thermal conductivity", "of": {"temperature_K": 300}, "method": {"name": "the phonons' Boltzmann equation with three-phonon, four-phonon and isotope scattering but none by spins, and wave-like tunnelling between branches, on forces from r²SCAN+U", "program": "The DFT code, phono3py 4.13 and FourPhonon 1.3, with our own scripts for the force constants", "known_error": "In our test of r²SCAN near 300 K on 44 crystals that are bonded in three dimensions, it lay typically 13% above single crystals' measured values and 50% above polycrystals', and one in ten was off by a factor of 2. None of those was a metal or a magnet, or held hydrogen."}, "notes": ["The conductivity is a mean over directions, for the perfect lattice as it is at 0 K, whether or not that survives to this temperature.", "The force constants were fitted to the forces in 86 randomly displaced supercells, with Born charges found by perturbation theory with PBEsol+U, on the crystal as relaxed in that, with a U of 3.5 eV on Fe.", "The forces are those of the antiferromagnetic state that was calculated, at 0 K. Heat that the spins carry is left out, and so is their scattering of phonons. That scattering would lower the lattice's part, above all where the spins are disordered. In our test at 300 K, MnF₂, MnO and MnTe, and NiO and Fe₂O₃ with a U, came out at 0.7 to 1.4 times their measured conductivities, but Cr₂O₃ at 3.4 times.", "The strongest bonds set the cubic forces' share, which says little of a loosely held atom.", "The carriers' medians are weighted by the heat that each mode carries, and that of the free path needn't be the product of the other two. These medians follow whichever modes still carry the heat, so more scattering can raise them.", "Branches are counted from the lowest at each wavevector.", "The phonons' mesh has 441 wavevectors, and a listed mode's share of the heat is that of all its equivalent wavevectors together. The modes nearest Γ also stand for the longer waves that the mesh misses, so their shares, and those of the lowest frequencies, depend on the mesh.", "Tunnelling between branches is in the conductivity, and is left out of the shares of the heat and of the medians.", "An element's sites are numbered in the order in which the structure lists them.", "The heat capacity and the diffusivity too are the vibrations' alone.", "Wavevectors q are in the reciprocal axes of the conventional cell.", "The remaining notes are on the crystal's structure and ground state.", "In our tests on oxides, the gap in r²SCAN with a U missed measured ones by 0.5 eV on average, and was about as often too wide as too narrow.", "r²SCAN+U can choose the wrong magnetic order, or give one to a crystal that really has none."], "values": {"conductivity_W_per_m_K": 8.1, "conductivity_by_axis_W_per_m_K": {"a": 7.1, "b": 8.6, "c": 8.7}, "isotopically_pure_conductivity_W_per_m_K": 8.1, "conductivity_in_100_nm_grains_W_per_m_K": 5.4, "conductivity_by_axis_within_one_100_nm_grain_W_per_m_K": {"a": 4.8, "b": 5.7, "c": 5.9}, "frequency_below_which_heat_is_carried_in_100_nm_grains_cm-1": {"50%": 84, "90%": 197}, "percent_of_heat_by_the_lowest_three_branches_in_100_nm_grains": 55, "lattice_thermal_diffusivity_mm2_per_s": 3.3, "isochoric_heat_capacity_MJ_per_m3_K": 2.43, "heat_carriers": {"median_free_path_nm": 42, "median_speed_km_per_s": 2.8, "median_lifetime_ps": 13, "percent_of_heat_capacity_that_carries_half_the_heat": 1.3}, "frequency_below_which_heat_is_carried_cm-1": {"50%": 64, "90%": 178}, "percent_of_heat_by_frequency_cm-1": {"0 to 25": 10, "25 to 50": 27, "50 to 75": 24, "75 to 100": 11, "100 to 125": 7, "125 to 150": 5, "150 to 175": 5, "175 to 200": 5, "200 to 225": 3, "over 225": 3}, "percent_of_heat_by_branch": {"1": 26, "2": 27, "3": 16, "4": 4, "5": 3, "6": 3, "7 to 48": 21}, "modes_that_carry_the_most_heat": [{"branch": 2, "at": "q = (0, 1/7, 0)", "equivalent_wavevectors": 2, "frequency_cm-1": 23, "speed_km_per_s": 3.4, "lifetime_ps": 110, "percent_of_heat": 2.3}, {"branch": 2, "at": "q = (0, 0, 1/9)", "equivalent_wavevectors": 2, "frequency_cm-1": 22, "speed_km_per_s": 3.2, "lifetime_ps": 110, "percent_of_heat": 2.1}, {"branch": 1, "at": "q = (1/7, 1/7, 1/9)", "equivalent_wavevectors": 8, "frequency_cm-1": 32, "speed_km_per_s": 3.0, "lifetime_ps": 36, "percent_of_heat": 2.1}, {"branch": 1, "at": "q = (0, 1/7, 0)", "equivalent_wavevectors": 2, "frequency_cm-1": 22, "speed_km_per_s": 3.3, "lifetime_ps": 100, "percent_of_heat": 2.1}, {"branch": 2, "at": "q = (0, 1/7, 1/9)", "equivalent_wavevectors": 4, "frequency_cm-1": 29, "speed_km_per_s": 3.0, "lifetime_ps": 62, "percent_of_heat": 1.9}, {"branch": 2, "at": "q = (1/7, 0, 0)", "equivalent_wavevectors": 2, "frequency_cm-1": 28, "speed_km_per_s": 3.2, "lifetime_ps": 74, "percent_of_heat": 1.9}, {"branch": 1, "at": "q = (0, 1/7, 1/9)", "equivalent_wavevectors": 4, "frequency_cm-1": 27, "speed_km_per_s": 3.4, "lifetime_ps": 47, "percent_of_heat": 1.8}, {"branch": 2, "at": "q = (1/7, 1/7, 0)", "equivalent_wavevectors": 4, "frequency_cm-1": 32, "speed_km_per_s": 3.0, "lifetime_ps": 50, "percent_of_heat": 1.7}], "heat_capacity_weighted_anharmonic_linewidth_percent_of_frequency": 1.8, "cubic_forces_at_classical_thermal_displacements_percent_of_harmonic": 20, "four_phonon_percent_of_heat_carrying_phonons_scattering": 9, "tunnelling_percent_of_conductivity": 5}, "structure": {"cell": {"a": 5.693, "b": 7.106, "c": 5.373}, "sites": [["Na", "4a", 0.0765, 0.1223, 0], ["Fe", "4a", 0.0691, 0.6268, 0.0135], ["O", "4a", 0.0452, 0.5897, 0.3575], ["O", "4a", 0.1129, 0.1611, 0.4316]], "relaxed_in": "r²SCAN+U (U = 2.5 eV on Fe)", "starting_structure": "a measured one from the Crystallography Open Database"}, "ground_state": {"method": "r²SCAN+U", "program": "dft", "energy_above_hull_meV_per_atom": 0, "magnetic_order": "antiferromagnetic"}, "notes_on_the_results": {"notes": ["The conductivity would be 10% higher without four-phonon scattering, and 1% lower in the relaxation-time approximation.", "Our own correction for the longest sound waves, which phono3py's mesh samples poorly, gives 12% of the conductivity.", "The grains' walls are taken to scatter every phonon. The conductivity in grains includes 0.39 W/(m K) of tunnelling, which was calculated again with the walls' scattering added to the modes' widths. The values by axis within one grain include tunnelling.", "Tunnelling isn't calculated again for the mean values without four-phonon scattering and with one isotope of each element, but is held at 0.38 W/(m K).", "By the fitted force constants, the lowest optical mode at Γ is 103 cm⁻¹, with 44% of its kinetic energy on Fe, 34% on O (22% on O1 and 13% on O2) and 22% on Na; and the lowest mode of the waves that double the cell, at q = (0, 1/2, 1/2), is 72 cm⁻¹, with 39% of its kinetic energy on O (23% on O2 and 16% on O1), 37% on Na and 23% on Fe. A mode can be low because its atoms are heavy, so these shares needn't show which atom is held most loosely.", "A separate calculation of its harmonic spectrum, by frozen waves, found no imaginary mode at its own wavevectors."]}, "run_times": {"this_property": ["Drawing of randomly displaced supercells: 2 s on 4 vCPUs (AMD EPYC).", "r²SCAN+U single point, 90 runs (spin-polarised): from 9 s (48 atoms, 2×2×2 k-mesh) to 58 s (80 atoms, 6 k-points) on 16 vCPUs, summing to 37 min.", "PBEsol+U single point (16 atoms, 48 k-points, spin-polarised): 26 s on 4 vCPUs (Intel Xeon).", "PBEsol+U single point (16 atoms, 200 k-points, spin-polarised): 22 s on 16 vCPUs (Intel Xeon).", "PBEsol+U relaxation (16 atoms, 48 k-points, spin-polarised, 4 steps): 13 s on 16 vCPUs (Intel Xeon).", "PBEsol+U single point with band energies, 2 runs (16 atoms, 200 k-points, spin-polarised): 13 s (bands at 56 k-points) and 33 s (bands at 101 k-points) on 16 vCPUs.", "PBEsol+U DFPT permittivity and Born charges with their ground state (16 atoms, 72 k-points, further k-points of its own for the field's response, spin-polarised): 82 s on 16 vCPUs (Intel Xeon).", "phono3py and FourPhonon, phonon Boltzmann transport with three-phonon scattering and randomly sampled four-phonon processes, after a fit of force constants to given forces (16 atoms, 441 three-phonon q-points): 2.7 min on 16 vCPUs (Intel Xeon).", "Together these used 11 vCPU-hours."]}}